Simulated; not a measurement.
{"formula": "MgZr2Zn2", "space_group": "Cmmm", "property": "Bader charges", "method": {"name": "r²SCAN, with Bader's analysis of the density", "program": "our DFT code", "known_error": "In our tests on over 100 crystals, our DFT code's and VASP's mean charges of an element differed by 0.01 e in the median, and by about 0.3 e at most, in perchlorates, where our DFT code's match a calculation with all the electrons."}, "notes": ["A Bader charge is not an oxidation state: in a salt it's usually smaller, and in an alloy it also counts how the atoms share the space.", "Our own script averages the atoms' charges, and gives any maximum of the density on a bond between two like atoms of a non-metal or metalloid to those atoms.", "Electrons between the atoms, as in an electride, count as an atom's unless the density has a maximum there."], "structure": {"cell": {"a": 4.209, "b": 13.777, "c": 3.298}, "sites": [["Mg", "2a", 0, 0, 0], ["Zr", "4j", 0, 0.3737, 0.5], ["Zn", "4i", 0, 0.2001, 0]], "relaxed_in": "r²SCAN", "starting_structure": "a calculated one from the Alexandria database"}, "values": {"mean_charges_e": {"Mg": 1.3, "Zr": 0.6, "Zn": -1.25}, "mean_basin_volumes_Å3": {"Mg": 8.1, "Zr": 22.5, "Zn": 21.3}}, "ground_state": {"method": "r²SCAN", "program": "our DFT code", "energy_above_hull_meV_per_atom": 51, "magnetic_order": "none"}, "run_times": {"this_property": ["Our DFT code, r²SCAN single point with Bader charges (5 atoms, 936 k-points): 24 s on 4 vCPUs (AMD EPYC)."]}}